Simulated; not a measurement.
{"formula": "Zn2TaN3", "space_group": "Cmc2_1", "property": "infrared spectrum", "method": {"name": "r²SCAN, from the harmonic vibrations at Γ and the Born charges", "program": "dft", "known_error": "In our tests of r²SCAN on 200 measured infrared and Raman lines of 41 crystals, half of the frequencies were within 1.6% and nine in ten within 7%, soft ones worst, but no intensity was compared with a measurement."}, "notes": ["By symmetry, the optical modes are 8A2, seen in Raman spectra alone; and 9A1 + 7B1 + 9B2, seen in both Raman and infrared spectra.", "The lines are at their harmonic, transverse frequencies. Stability away from Γ wasn't calculated. Only some are described one by one, mostly the strongest. Intensities are areas, averaged over directions and for a mole of the formula as it's written. A relative one has the largest as 100, and is null where symmetry forbids the line. Brackets give the direction of the field that is absorbed. Only the main shares of the kinetic energy are given. A line with no motion named may still stretch bonds.", "The values leave out spin–orbit coupling.", "The remaining notes are on the crystal's structure and ground state.", "The gap in r²SCAN is typically 20 to 30% too narrow, by our tests."], "structure": {"cell": {"a": 9.797, "b": 5.733, "c": 5.377}, "sites": [["Zn", "8b", 0.172, 0.1617, 0], ["Ta", "4a", 0, 0.3299, 0.4903], ["N", "4a", 0, 0.3462, 0.8588], ["N", "8b", 0.1596, 0.1699, 0.3776]], "relaxed_in": "r²SCAN", "starting_structure": "a calculated one from the Materials Project"}, "values": {"infrared_active_lines": 25, "strongest_line_cm-1": 699, "its_intensity_km_per_mol": 1501, "total_intensity_km_per_mol": 6298, "highest_polar_longitudinal_frequency_cm-1": 847, "lines": [{"frequency_cm-1": 97, "symmetry": "A2", "relative_intensity": null, "raman_active": true, "kinetic_energy": "Ta 46%, Zn 46%"}, {"frequency_cm-1": 404, "symmetry": "B1 (∥ a)", "relative_intensity": 15, "raman_active": true, "kinetic_energy": "N 94%", "motion": "stretches Zn–N"}, {"frequency_cm-1": 420, "symmetry": "A1 (∥ c)", "relative_intensity": 41, "raman_active": true, "kinetic_energy": "N 89%", "motion": "stretches Zn–N"}, {"frequency_cm-1": 456, "symmetry": "B2 (∥ b)", "relative_intensity": 36, "raman_active": true, "kinetic_energy": "N 90%", "motion": "stretches Zn–N"}, {"frequency_cm-1": 465, "symmetry": "B1 (∥ a)", "relative_intensity": 14, "raman_active": true, "kinetic_energy": "N 97%", "motion": "stretches Zn–N"}, {"frequency_cm-1": 591, "symmetry": "B2 (∥ b)", "relative_intensity": 20, "raman_active": true, "kinetic_energy": "N 93%", "motion": "stretches Ta–N and Zn–N"}, {"frequency_cm-1": 647, "symmetry": "A1 (∥ c)", "relative_intensity": 72, "raman_active": true, "kinetic_energy": "N 94%", "motion": "stretches Ta–N"}, {"frequency_cm-1": 669, "symmetry": "B2 (∥ b)", "relative_intensity": 66, "raman_active": true, "kinetic_energy": "N 93%", "motion": "stretches Ta–N"}, {"frequency_cm-1": 699, "symmetry": "B1 (∥ a)", "relative_intensity": 100, "raman_active": true, "kinetic_energy": "N 93%", "motion": "stretches Ta–N"}, {"frequency_cm-1": 845, "symmetry": "B2 (∥ b)", "relative_intensity": 0, "raman_active": true, "kinetic_energy": "N 100%", "motion": "stretches Ta–N"}], "all_absorbing_lines_cm-1": [108, 147, 149, 155, 159, 172, 174, 193, 201, 215, 238, 404, 420, 456, 465, 497, 501, 524, 551, 591, 647, 669, 699, 819, 845], "their_relative_intensities": [0, 2, 1, 0, 1, 2, 0, 3, 0, 4, 0, 15, 41, 36, 14, 13, 11, 0, 9, 20, 72, 66, 100, 7, 1]}, "ground_state": {"method": "r²SCAN", "program": "dft", "energy_above_hull_meV_per_atom": 0, "magnetic_order": "none"}, "notes_on_the_results": {"notes": ["The Born charges, as means over directions and each element's atoms, are 2.13 for Zn, 4.07 for Ta and −2.77 for N."]}, "run_times": {"this_property": ["r²SCAN DFPT Γ-point phonons, permittivity and Born charges with their ground state (12 atoms, 90 k-points, 6×6×6 k-mesh for the field's response in a reduced basis): 7.2 min on 16 vCPUs (AMD EPYC)."]}}